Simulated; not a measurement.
{"formula": "NiTi2S4", "space_group": "C2/m", "property": "surface energy and work function", "of": {"face": "(4 0 -1)", "termination": "S, with Ti at 0.73 Å beneath it as cut"}, "method": {"name": "r²SCAN on a slab", "program": "dft", "known_error": "In our r²SCAN tests on four faces of Fe and Ni, work functions were 0.25 to 1.0 eV too low, and Fe's mean surface energy matched measurement; other magnets' are untested."}, "notes": ["The slab was started in the crystal's magnetic order, and no other was tried at the face.", "The surface stress is rough: in our test on one face of a metal, it went from 0.8 to 1.9 N/m with the mesh and the thickness.", "The moments are sizes, for each element's outermost atoms, however deep those lie. Each is within a sphere whose radius is about 0.4 of its atom's shortest bond, so a change in that bond at the face changes the value by that alone.", "The cut breaks 11.2 Ni–S (2.41 Å), 5.6 Ni–Ti (2.92 Å) and 5.6 Ti–S (2.45 Å) bonds per nm², for the two new faces together.", "The slab is bare and stoichiometric. A learned potential (PET-OMat) chose its cut and starting positions, from which r²SCAN relaxed it. A reconstruction may have been missed, and no other thickness was tried.", "The remaining notes are on the crystal's structure and ground state.", "The crystal lies 8 meV per atom above another structure of this formula, one built by analogy with a form of NiZr₂S₄, in space group Cm.", "A real form can lie above another if it is made at high pressure or temperature. DFT can also misrank two forms, as r²SCAN puts rutile above anatase, and hcp Co above bcc.", "Without a U, r²SCAN can turn an insulating sulfide or selenide with moments into a metal, as r²SCAN did GaV₄S₈ in our tests, though most such metals had no gap in HSE06 either.", "r²SCAN can give a metal moments that are too large, or that the real one lacks, and can choose the wrong order."], "values": {"surface_energy_J_per_m2": 0.5, "work_function_eV": 5.15, "tensile_surface_stress_averaged_over_directions_N_per_m": 1.5, "outer_atoms_move_out_from_slab_middle_A": {"S": -0.03}, "moment_within_spheres_of_topmost_atoms_μB": {"Ti": 0.14, "Ni": 0.71}, "their_moment_within_spheres_in_the_crystal_μB": {"Ti": 0.33, "Ni": 0.85}}, "structure": {"cell": {"a": 12.758, "b": 3.412, "c": 5.901, "beta": 117.48}, "sites": [["Ni", "2a", 0, 0, 0], ["Ti", "4i", 0.2575, 0, 0.2642], ["S", "4i", 0.1201, 0, 0.447], ["S", "4i", 0.3757, 0, 0.0382]], "relaxed_in": "r²SCAN", "starting_structure": "a calculated one from the Materials Project", "slab": {"atoms": 28, "thickness_A": 12.7, "surface_cell": {"a": 3.41, "b": 10.65, "gamma": 80.8}}}, "ground_state": {"method": "r²SCAN", "program": "dft", "energy_above_hull_meV_per_atom": 8, "magnetic_order": "ferrimagnetic"}, "run_times": {"this_property": ["The learned potential PET-OMat, first guess at the structure, which DFT may not use (7 atoms): 14 s on 4 vCPUs (AMD EPYC).", "The learned potential PET-OMat, screening and relaxations of candidate slabs, 3 runs (at most 96 atoms): from 32 s (1 face) to 3.5 min (16 faces) on 16 vCPUs, summing to 4.5 min.", "r²SCAN relaxation in a fixed cell, 4 runs (spin-polarised, cell with vacuum): from 31 s (14 atoms, 66 k-points, 6 steps) to 79 s (28 atoms, 42 k-points, 5 steps) on 16 vCPUs (AMD EPYC), summing to 3.6 min.", "r²SCAN single point, 8 runs (spin-polarised): from 43 s (14 atoms, 144 k-points, cell with vacuum) to 1.9 min (14 atoms, 960 k-points) on 16 vCPUs (AMD EPYC), summing to 8.7 min.", "Together these used 4.5 vCPU-hours.", "These runs were for 4 cuts of its faces together."]}}